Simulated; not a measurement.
{"formula": "Ba2P7Br", "space_group": "P2_1/m", "property": "Seebeck coefficient against doping and temperature", "of": {"carriers": "electrons"}, "method": {"name": "Boltzmann equation at a constant relaxation time, on r²SCAN's bands with spin–orbit coupling and without rVV10", "program": "The DFT code and BoltzTraP2 26.3.1", "known_error": "In our only tests with gaps over 1 eV in r²SCAN, on three oxides and TiCoSb, whose gaps reach 2.2 eV, it fell short of all 14 measured coefficients, typically by a third. Our checks add no k-points between the lines that a note describes, so a value can occasionally be off by several times what they show, above all where many bands cross near an edge, as in a supercell."}, "notes": ["Each mass is that of one parabolic band with as many electrons and the same conductivity or Seebeck coefficient.", "The values without an axis are for grains of all orientations side by side. In so low a symmetry the axes are the conductivity's principal ones, which are found anew at each doping and temperature.", "While one sign of carrier conducts, the coefficient depends on how the relaxation time changes with energy, and not on its length. The second set of values has scattering in proportion to the density of states, which in doped crystals missed measurements by more, nearly always falling short, and sometimes had the wrong sign.", "Doping only moves the Fermi level in the static crystal's bands, which is crude at 10²¹ per cm³. Phonon drag and polarons are left out, and whether the crystal can be so doped or so heated isn't calculated.", "The remaining notes are on the crystal's structure and ground state.", "The gap in r²SCAN+rVV10 is typically 20 to 30% too narrow, by our tests."], "structure": {"cell": {"a": 6.323, "b": 6.851, "c": 11.892, "beta": 95.88}, "sites": [["Ba", "2e", 0.0666, 0.25, 0.352], ["Ba", "2e", 0.2869, 0.25, 0.9543], ["P", "2e", 0.4921, 0.25, 0.551], ["P", "2e", 0.8313, 0.25, 0.5929], ["P", "2e", 0.8328, 0.25, 0.7767], ["P", "4f", 0.3588, 0.079, 0.687], ["P", "4f", 0.3735, 0.5045, 0.1961], ["Br", "2e", 0.8459, 0.25, 0.0853]], "relaxed_in": "r²SCAN+rVV10", "starting_structure": "a calculated one from the Materials Project"}, "values": {"net_doping_per_cm3": [1e+18, 1e+19, 1e+20, 1e+21], "seebeck_coefficient_microvolt_per_K": {"300 K": [-521, -325, -150, -58], "600 K": [-632, -435, -246, -98], "900 K": [-694, -496, -302, -128]}, "seebeck_coefficient_with_scattering_by_density_of_states_microvolt_per_K": {"300 K": [-461, -265, -90, -6], "600 K": [-552, -355, -165, -31], "900 K": [-614, -416, -222, -63]}, "seebeck_coefficient_by_axis_microvolt_per_K": {"best conducting": {"300 K": [-522, -326, -151, -47], "600 K": [-627, -429, -239, -84], "900 K": [-683, -485, -290, -113]}, "second": {"300 K": [-517, -322, -148, -67], "600 K": [-637, -440, -253, -114], "900 K": [-709, -511, -318, -151]}, "third": {"300 K": [-522, -326, -151, -70], "600 K": [-638, -441, -252, -104], "900 K": [-698, -500, -306, -124]}}, "conductivity_over_relaxation_time_1e18_per_ohm_m_s": {"300 K": [0.037, 0.37, 3.4, 23], "600 K": [0.03, 0.3, 2.8, 21], "900 K": [0.024, 0.24, 2.3, 18]}, "conductivity_over_relaxation_time_by_axis_1e18_per_ohm_m_s": {"best conducting": {"300 K": [0.055, 0.55, 5.2, 33], "600 K": [0.044, 0.44, 4.2, 29], "900 K": [0.034, 0.34, 3.2, 24]}, "second": {"300 K": [0.031, 0.3, 2.8, 20], "600 K": [0.025, 0.25, 2.3, 19], "900 K": [0.021, 0.2, 2.0, 17]}, "third": {"300 K": [0.025, 0.25, 2.3, 17], "600 K": [0.02, 0.2, 1.9, 15], "900 K": [0.017, 0.17, 1.6, 13]}}, "undoped_seebeck_coefficient_microvolt_per_K": {"900 K": 119}, "undoped_seebeck_coefficient_with_scattering_by_density_of_states_microvolt_per_K": {"900 K": 30}, "undoped_seebeck_coefficient_by_axis_microvolt_per_K": {"best conducting": {"900 K": 485}, "second": {"900 K": -803}, "third": {"900 K": -1012}}, "undoped_conductivity_over_relaxation_time_1e18_per_ohm_m_s": {"900 K": 0.00024}, "undoped_conductivity_over_relaxation_time_by_axis_1e18_per_ohm_m_s": {"best conducting": {"900 K": 0.00053}, "second": {"900 K": 0.00011}, "third": {"900 K": 8.2e-05}}, "undoped_carriers_of_each_sign_per_cm3": {"900 K": 4600000000000000.0}, "fermi_level_above_the_conduction_band_bottom_eV": {"300 K": [-0.09, -0.03, 0.05, 0.2], "600 K": [-0.25, -0.13, 0.0, 0.18], "900 K": [-0.44, -0.26, -0.07, 0.15]}, "conductivity_mass_in_electron_masses": {"300 K": [0.76, 0.77, 0.82, 1.2], "600 K": [0.95, 0.95, 1.0, 1.4], "900 K": [1.2, 1.2, 1.2, 1.6]}, "seebeck_mass_in_electron_masses": {"300 K": [1.2, 1.2, 1.3, 2.0], "600 K": [1.5, 1.5, 1.5, 1.7], "900 K": [1.6, 1.6, 1.6, 1.6]}, "highest_power_factor_over_relaxation_time_1e10_W_per_m_K2_s": {"300 K": 8.2, "600 K": 22, "900 K": 32}, "doping_at_that_power_factor_per_cm3": {"300 K": 7e+20, "600 K": 5e+20, "900 K": 6e+20}, "seebeck_coefficient_at_that_power_factor_microvolt_per_K": {"300 K": -69, "600 K": -141, "900 K": -168}, "with_a_coefficient_of_at_least_100_microvolt_per_K": {"highest_power_factor_over_relaxation_time_1e10_W_per_m_K2_s": {"300 K": 8.0}, "doping_at_that_power_factor_per_cm3": {"300 K": 2e+20}, "seebeck_coefficient_at_that_power_factor_microvolt_per_K": {"300 K": -103}}, "gap_of_these_bands_eV": 1.73}, "ground_state": {"method": "r²SCAN+rVV10", "program": "dft", "energy_above_hull_meV_per_atom": 0, "magnetic_order": "none"}, "notes_on_the_results": {"notes": ["The bands have a gap of 1.73 eV, against a gap of 1.73 eV without spin–orbit coupling.", "Within 0.3 eV of their bottom, the conduction bands have minima at the zone-boundary point k = (0.5, 0.5, 0) (one valley, shared by 2 bands), at the zone-boundary point k = (0.5, 0, 0) (one valley, 0.17 eV higher) and at the zone-boundary point k = (0.5, 0, −0.5) (one valley, 0.28 eV higher). Here k is in the reciprocal axes of the conventional cell. Valleys with a barrier of under 15 meV between them count as one. Where two bands cross, the interpolation can make the crossing look like a valley.", "The sums count the calculated bands' states within 1.2 eV of the band edges, with BoltzTraP2's limit on the Fermi function's argument (fd._FD_XMAX) set to 60. For the second set, our script finds the mean squared velocity at each energy in bins of 0.005 meV, on up to eight randomly shifted k-meshes.", "BoltzTraP2 interpolated the bands from 1,253 k-points that symmetry leaves distinct, and misses further points near the edges by about 1 meV. The crystal's lattice planes lie up to 11.8 Å apart, so each k-point near a band edge was put on a line of 16 across the zone, at right angles to those planes. As a check, the sums were repeated with lines of half as many, and with a Fourier series that is smoother from one line to the next, each time with other random shifts. That changes the given tables of Seebeck coefficients and conductivities by 3% or less, with a coefficient's size taken as at least 86 μV/K and at most 500.", "The undoped values hang on the gap, and the coefficient above all on the assumption that electrons and holes have the same relaxation time. At 900 K they hold only for a perfect crystal, since a real one's defects can outnumber so few carriers. At 300 and 600 K so few carriers cross the gap that they aren't given.", "The highest power factor is sought among the dopings of 10¹⁷ to 10²¹ per cm³ that give the coefficient the carriers' own sign, and leave the Fermi level within 0.5 eV of the gap. At 300 K its coefficient is under 100 μV/K in size, so the carriers' own conduction of heat would leave a poor thermoelectric."]}, "run_times": {"this_property": ["r²SCAN single point (20 atoms, 24 k-points): 21 s on 4 vCPUs (Intel Xeon).", "r²SCAN single point (20 atoms, 80 k-points): 11 s on 16 vCPUs (AMD EPYC).", "r²SCAN single point with band energies, 2 runs (20 atoms, 24 k-points): 10 s (bands at 44 k-points) and 15 s (bands at 75 k-points) on 16 vCPUs (AMD EPYC).", "r²SCAN+SOC single point with band energies, 3 runs (20 atoms, 24 k-points): from 30 s (bands at 28 k-points) to 2.0 min (bands at 139 k-points) on 16 vCPUs (AMD EPYC), summing to 4.0 min.", "r²SCAN+SOC single point with band energies, 4 runs (20 atoms, 24 k-points): from 1.9 min (bands at 234 k-points) to 13 min (bands at 235 k-points) on 16 vCPUs (Intel Xeon), summing to 24 min.", "BoltzTraP2, band interpolation and Boltzmann transport, 3 runs (20 atoms, 15 bands): from 12 s (633 irreducible k-points) to 19 s (1,253 irreducible k-points) on 4 vCPUs (AMD EPYC), summing to 49 s.", "BoltzTraP2, band interpolation and search for valleys (20 atoms, 15 bands, 321 irreducible k-points): 3 s on 4 vCPUs (AMD EPYC).", "Together these used 7.8 vCPU-hours."]}}